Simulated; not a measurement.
{"formula": "Tl2TeBr2Cl4", "space_group": "I4/m", "property": "spin–orbit splittings at the band edges", "method": {"name": "r²SCAN with spin–orbit coupling", "program": "dft", "known_error": "In our tests on 11 semiconductors with no atom heavier than tellurium, r²SCAN's split-off energies were typically 5% under the measured ones (in Carrier and Wei, arXiv:cond-mat/0403409), while its gaps are usually too narrow, and its spin splittings have had only one test against measurement (Sakano et al., arXiv:1205.3005)."}, "notes": ["The bands, and so the gap, were made self-consistent with spin–orbit coupling, with no atom moved.", "The crystal has an inversion, which with time reversal keeps every level twofold, so no band's spins are split.", "Coordinates of k are in the reciprocal axes of the conventional cell.", "The remaining notes are on the crystal's structure and ground state.", "Without spin–orbit coupling, the gap in r²SCAN+rVV10 of a halide of Tl or Pb is typically about 10% too narrow.", "With spin–orbit coupling a gap in r²SCAN+rVV10 is usually too narrow, so it needn't be nearer the real one than the gap without."], "values": {"r²SCAN_gap_without_the_coupling_eV": 2.45, "r²SCAN_gap_with_the_coupling_eV": 2.34, "valence_top_at": "zone-boundary point k = (0, 0, 1)", "conduction_bottom_at": "Γ", "valence_spin_splitting_meV": 0, "valence_spin_splitting_coefficient_α_eV_Å": 0, "conduction_spin_splitting_meV": 0, "conduction_spin_splitting_coefficient_α_eV_Å": 0}, "structure": {"cell": {"a": 7.033, "c": 10.691}, "sites": [["Tl", "4d", 0, 0.5, 0.25], ["Te", "2a", 0, 0, 0], ["Br", "4e", 0, 0, 0.2544], ["Cl", "8h", 0.1994, 0.3017, 0]], "relaxed_in": "r²SCAN+rVV10", "starting_structure": "a calculated one, made by putting other elements into a structure from the Materials Project or the Crystallography Open Database and relaxing it with the learned potential PET-OMat"}, "ground_state": {"method": "r²SCAN+rVV10", "program": "dft", "energy_above_hull_meV_per_atom": 0, "magnetic_order": "none"}, "notes_on_the_results": {"notes": ["Without the coupling, neither edge is a threefold level that lies clear of the other bands, so no split-off energy is given."]}, "run_times": {"this_property": ["r²SCAN single point, 2 runs (9 atoms): 8 s (144 k-points) and 11 s (4×4×4 k-mesh) on 4 vCPUs.", "r²SCAN single point with band energies, 2 runs (9 atoms, 4×4×4 k-mesh): 5 s (bands at 29 k-points) and 8 s (bands at 54 k-points) on 4 vCPUs (AMD EPYC).", "r²SCAN+SOC single point with band energies (9 atoms, 4×4×4 k-mesh, with a search for the band edges over many further k-points): 7 s on 16 vCPUs (Intel Xeon).", "Together these used 4.0 vCPU-minutes."]}}